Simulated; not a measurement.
{"material": "Nb(110) on NaCl(001) (rock salt structure)", "family": "metal films on oxides and halides", "design": {"metal": "Nb(110)", "substrate": "NaCl(001)"}, "interface": "Nb(110) on NaCl(001) (rock salt structure)", "metal_structure": "bcc", "model": "A clean film on a clean face, at 0 K. It is strained to a common cell with at least six of its atoms to a layer, and never to a smaller one or a multiple of that, even where the two lattices match, so it usually meets the face at many different sites. The work of adhesion is the work to part them, or twice the metal's surface energy if that is less. The contact angle follows from it by the Young–Dupré equation.", "method": "r²SCAN+rVV10 with PAW at 450 eV, in the DFT code. The learned potential PET-MAD searched for the face's reconstruction and the film's placing, and DFT relaxed the lowest that it found, with the ceramic's lower half held and the film's outer layers rigid. There is no dipole correction. Each material's crystal and surface energy, and an insulator's band edges, were calculated once beforehand, and aren't among this design's timed runs.", "check_against_measurements": {"summary": "The work of adhesion was compared with published wetting, mostly read at second hand (Harding 1970, Ogino 1973, Li 1992, Gladkikh 2015, and others). Nearly all is of liquid drops, whose works were divided by 0.78, the median ratio of the liquids' measured tensions to the calculated surface energies. On 46 pairs, changes were 0.73 J/m² off, against 0.84 for predicting none, but changes of substrate alone were no better than predicting none, and Fe, Co and Ni on silica came out about 1 J/m² too low. So the least change is supported only for a change of metal. A single contact angle, fitted to all pairs, does better, at 0.60. Pairs that reacted in the laboratory were left out, though some are allowed here, such as Ti on MgO. The angle was not scored, and the height and the barrier are unchecked. Three pairs that were found later, on Y₂O₃ and BaTiO₃, were missed by 0.4 to 0.6 J/m², and leave those figures nearly as they are. Only 16 of the listed crystals were compared, so the rest are unchecked, as are films of Sb, Bi and compounds.", "properties": {"work of adhesion": {"bar": "missed, with an error in a change of 0.73 J/m² where at most 0.45 was allowed, and 73% of signs right where 80% were needed", "least_change_taken_as_resolved": "0.8 J/m²"}}, "failed": {"a work of adhesion's change between two substrates": "an error in a change of 0.68 J/m², against a bar of 0.45 and 0.60 for predicting no change"}}, "work_of_adhesion_J_per_m2": 0.4, "work_to_part_J_per_m2": 0.4, "work_to_part_before_sides_relax_J_per_m2": 0.52, "work_to_part_by_PET_MAD_J_per_m2": 0.09, "contact_angle_degrees": 147, "metal_surface_energy_J_per_m2": 2.48, "ceramic_surface_energy_mean_of_both_faces_J_per_m2": 0.27, "first_layer_above_highest_ceramic_atom_angstrom": 2.98, "first_layer_to_nearest_ceramic_atom": {"Nb–Na": {"least_angstrom": 3.32, "mean_angstrom": 3.51}, "Nb–Cl": {"least_angstrom": 2.87, "mean_angstrom": 3.43}}, "area_angstrom2": 77.5, "film_principal_strains": [0.0214, -0.0121], "angle_as_laid_between_film_shortest_in_plane_bond_and_face_shortest_repeat_degrees": 15.9, "k_mesh": [5, 2, 1], "electron_barrier_with_HSE06_edges_eV": 1.97, "ceramic_HSE06_gap_on_its_mesh_eV": 6.65, "barrier_range_over_the_middle_atoms_eV": 0.26, "barrier_definition": "The bulk's HSE06 conduction edge, lined up on the electrostatic potential at the slab's middle atoms, less the slab's r²SCAN+rVV10 Fermi level. The range is the span of those atoms' line-ups. That span is between single sites of a thin, relaxed slab, and isn't the mean's error. In 101 test designs the innermost atoms alone moved the mean by at most about 0.25 eV.", "bulk_HSE06_and_r2SCAN_edges_seconds_on_16_CPUs": 3, "structure_relaxed_by_PET_MAD": {"cell_angstrom": [[3.937, 3.937, 0.0], [-7.873, 11.81, 0.0], [0.0, 0.0, 26.683]], "elements": ["Na", "Na", "Na", "Na", "Na", "Cl", "Cl", "Cl", "Cl", "Cl", "Na", "Na", "Na", "Na", "Na", "Cl", "Cl", "Cl", "Cl", "Cl", "Na", "Na", "Na", "Na", "Na", "Cl", "Cl", "Cl", "Cl", "Cl", "Nb", "Nb", "Nb", "Nb", "Nb", "Nb", "Nb", "Nb", "Nb", "Nb", "Nb", "Nb", "Nb", "Nb", "Nb", "Nb", "Nb", "Nb", "Nb", "Nb", "Nb", "Nb", "Nb", "Nb", "Nb", "Nb", "Nb", "Nb", "Nb", "Nb", "Nb", "Nb", "Nb", "Nb", "Nb", "Nb", "Nb", "Nb", "Nb", "Nb"], "positions_angstrom": [[-1.966, 9.842, 5.595], [-5.903, 9.842, 5.595], [-5.903, 13.779, 5.595], [1.97, 5.905, 5.595], [-1.966, 5.905, 5.595], [-3.935, 7.873, 5.5], [-3.935, 11.81, 5.5], [-7.872, 11.81, 5.5], [0.001, 3.937, 5.5], [0.001, 7.873, 5.5], [-3.937, 7.873, 8.342], [-3.937, 11.81, 8.342], [0.0, 0.0, 8.342], [-0.0, 3.937, 8.342], [-0.0, 7.873, 8.342], [-1.968, 9.842, 8.342], [-5.905, 9.842, 8.342], [1.968, 1.968, 8.342], [1.968, 5.905, 8.342], [-1.968, 5.905, 8.342], [-1.911, 10.02, 11.117], [-5.866, 9.836, 11.097], [-6.012, 13.757, 11.098], [1.831, 5.755, 11.115], [-1.971, 5.924, 11.074], [-3.745, 7.995, 11.184], [-3.988, 11.906, 11.184], [-7.902, 11.686, 11.192], [-0.232, 3.815, 11.172], [-0.018, 7.952, 11.359], [-0.525, 6.451, 14.173], [-1.096, 3.762, 14.0], [1.955, 4.953, 14.398], [-3.028, 7.906, 13.962], [0.348, 9.128, 14.057], [-4.324, 12.306, 13.953], [-5.314, 9.635, 14.396], [-2.083, 10.642, 14.41], [-6.632, 13.837, 14.398], [-3.676, 15.128, 13.956], [1.103, 7.06, 16.451], [0.324, 4.305, 16.472], [-0.448, 1.531, 16.495], [-1.265, 8.544, 16.447], [-2.052, 5.834, 16.425], [-2.857, 12.92, 16.482], [-3.64, 10.138, 16.494], [-4.414, 7.363, 16.469], [-5.162, 14.497, 16.486], [-5.975, 11.739, 16.481], [-0.476, 6.427, 18.853], [-1.264, 3.671, 18.853], [1.886, 4.852, 18.853], [-2.838, 8.002, 18.853], [0.311, 9.182, 18.853], [-4.413, 12.332, 18.853], [-5.2, 9.576, 18.853], [-2.051, 10.757, 18.853], [-6.775, 13.906, 18.853], [-3.626, 15.087, 18.853], [1.098, 7.017, 21.183], [0.311, 4.262, 21.183], [-0.476, 1.506, 21.183], [-1.264, 8.592, 21.183], [-2.051, 5.836, 21.183], [-2.838, 12.922, 21.183], [-3.626, 10.167, 21.183], [-4.413, 7.411, 21.183], [-5.2, 14.497, 21.183], [-5.988, 11.741, 21.183]]}, "structure_relaxed_by_DFT": {"cell_angstrom": [[3.937, 3.937, 0.0], [-7.873, 11.81, 0.0], [0.0, 0.0, 26.683]], "elements": ["Na", "Na", "Na", "Na", "Na", "Cl", "Cl", "Cl", "Cl", "Cl", "Na", "Na", "Na", "Na", "Na", "Cl", "Cl", "Cl", "Cl", "Cl", "Na", "Na", "Na", "Na", "Na", "Cl", "Cl", "Cl", "Cl", "Cl", "Nb", "Nb", "Nb", "Nb", "Nb", "Nb", "Nb", "Nb", "Nb", "Nb", "Nb", "Nb", "Nb", "Nb", "Nb", "Nb", "Nb", "Nb", "Nb", "Nb", "Nb", "Nb", "Nb", "Nb", "Nb", "Nb", "Nb", "Nb", "Nb", "Nb", "Nb", "Nb", "Nb", "Nb", "Nb", "Nb", "Nb", "Nb", "Nb", "Nb"], "positions_angstrom": [[-1.966, 9.842, 5.595], [-5.903, 9.842, 5.595], [-5.903, 13.779, 5.595], [1.97, 5.905, 5.595], [-1.966, 5.905, 5.595], [-3.935, 7.873, 5.5], [-3.935, 11.81, 5.5], [-7.872, 11.81, 5.5], [0.001, 3.937, 5.5], [0.001, 7.873, 5.5], [-3.937, 7.873, 8.342], [-3.937, 11.81, 8.342], [0.0, 0.0, 8.342], [0.0, 3.937, 8.342], [0.0, 7.873, 8.342], [-1.968, 9.842, 8.342], [-5.905, 9.842, 8.342], [1.968, 1.968, 8.342], [1.968, 5.905, 8.342], [-1.968, 5.905, 8.342], [-1.875, 9.885, 11.104], [-5.876, 9.855, 11.097], [-5.959, 13.767, 11.09], [1.876, 5.879, 11.097], [-1.94, 5.918, 11.078], [-3.832, 7.964, 11.225], [-3.941, 11.869, 11.226], [-7.891, 11.729, 11.216], [-0.092, 3.857, 11.153], [0.007, 7.926, 11.042], [-0.488, 6.463, 14.246], [-1.195, 3.737, 14.15], [1.934, 4.927, 14.34], [-2.918, 7.918, 14.086], [0.32, 9.122, 14.169], [-4.371, 12.356, 14.025], [-5.25, 9.629, 14.349], [-2.072, 10.663, 14.357], [-6.699, 13.859, 14.339], [-3.63, 15.085, 14.032], [1.13, 7.042, 16.434], [0.325, 4.27, 16.435], [-0.454, 1.502, 16.454], [-1.283, 8.561, 16.428], [-2.053, 5.834, 16.431], [-2.862, 12.919, 16.436], [-3.63, 10.16, 16.452], [-4.406, 7.396, 16.427], [-5.151, 14.496, 16.436], [-5.974, 11.744, 16.416], [-0.466, 6.426, 18.769], [-1.254, 3.67, 18.769], [1.896, 4.851, 18.769], [-2.828, 8.0, 18.769], [0.321, 9.181, 18.769], [-4.403, 12.33, 18.769], [-5.19, 9.575, 18.769], [-2.041, 10.756, 18.769], [-6.765, 13.905, 18.769], [-3.616, 15.086, 18.769], [1.108, 7.016, 21.099], [0.321, 4.26, 21.099], [-0.466, 1.505, 21.099], [-1.254, 8.591, 21.099], [-2.041, 5.835, 21.099], [-2.828, 12.921, 21.099], [-3.616, 10.165, 21.099], [-4.403, 7.41, 21.099], [-5.19, 14.496, 21.099], [-5.978, 11.74, 21.099]]}, "run_times": ["search of a film's placings with PET-MAD (70 atoms): 42 s on 16 vCPUs (Intel Xeon).", "r²SCAN+rVV10 relaxation of a slab, 5 runs (30 to 70 atoms): 28 to 223 s each on 16 vCPUs (AMD EPYC, Intel Xeon).", "r²SCAN+rVV10 levels of a slab (70 atoms): 30 s on 16 vCPUs (AMD EPYC)."]}